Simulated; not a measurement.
{"formula": "Hf6CrSi2", "space_group": "P-62m", "property": "magnetocrystalline anisotropy and orbital moments", "method": {"name": "r²SCAN with spin–orbit coupling, in the projected form, by second variation, summed by tetrahedra", "program": "dft", "known_error": "On 20 ferromagnetic metals in our tests, given their measured structures and orders, it had the measured easy direction for 16 and the anisotropy constant within a factor of two for 10, but another order can reverse its sign. r²SCAN has no unique form for spins that can tilt. On 60 random magnets with small cells, in the DFT code but with smearing, older PAW data and coarser k-meshes, the spin–orbit part in its multicollinear form, which we trust less, differed from the projected form's by a median of 21%, and had the other sign for 6. In the projected form, second variation came within 10% of self-consistent runs for 56 of the 58 of those that had both."}, "notes": ["With so heavy an element, second variation can be a third off a self-consistent result.", "The anisotropy is for 0 K, and includes the dipolar energy. We haven't tested the orbital moments against measurements.", "An element's sites are numbered as they come in the structure.", "The remaining notes are on the crystal's structure and ground state.", "r²SCAN puts the magnetic metals Cr, Fe and Co too low in energy beside many of their compounds, so one that has been made can seem unstable, most of all where that element is among its competing phases.", "r²SCAN can give a metal moments that are too large, or that the real one lacks, and can choose the wrong order."], "caution": "The crystal's structure or ground state is in some doubt; see the notes after the results.", "values": {"anisotropy_constant_MJ_per_m3": 0.49, "anisotropy_energy_meV_per_magnetic_atom": 0.52, "easy_axis": "[210]", "hard_axis": "c", "direction_is_clear_of_the_k_point_error": true, "orbital_moments_μB": {"spins along [210]": {"Hf1": -0.019, "Cr": -0.1}, "spins along b": {"Hf1": -0.025, "Cr": -0.101}}}, "structure": {"cell": {"a": 7.357, "c": 3.659}, "sites": [["Hf", "3f", 0.4068, 0, 0], ["Hf", "3g", 0.7448, 0, 0.5], ["Cr", "1a", 0, 0, 0], ["Si", "2d", "1/3", "2/3", 0.5]], "relaxed_in": "r²SCAN", "starting_structure": "a guess, made by putting other elements into a known structure and scaling its cell"}, "ground_state": {"method": "r²SCAN", "program": "dft", "energy_above_hull_meV_per_atom": 145, "magnetic_order": "antiferromagnetic"}, "notes_on_the_results": {"notes": ["In the calculated order, spins are opposed in all of the Cr–Cr pairs at 3.66 Å. The real crystal's pattern can be another.", "Spin–orbit coupling is added to the collinear state by second variation. In r²SCAN the spin moments within atomic spheres are Hf1 ±0.16, Cr ±2.16 μB.", "The easiest direction is [210]. Spins along b cost 0.52 meV per magnetic atom more, and along c, the hardest, 0.55. The barrier between the first two is K = 0.49 MJ/m³, to within about 0.03 from the k-points and how they are summed. The order has less symmetry than the crystal, and this is for the domain whose spins are reversed by the shortest step along [110] and kept by that along b.", "In meV per magnetic atom, the energy along b less that along [210] is made of +0.47 from spin–orbit coupling in second variation with smearing, +0.05 from removing the smearing and +0.00 from the dipolar fields between the atoms (without a sample's shape). Half the change in each element's spin–orbit energy is Hf +0.44, Cr −0.01, Si −0.01. That splits what two elements cause together equally between them, and would add up to the first part if second order were exact.", "Orbital moments are means over a site's atoms, projected on orthogonalised (Löwdin) atomic orbitals, in second variation, and positive where parallel to the atom's spin.", "The dipolar part is summed over the spin density of the run without spin–orbit coupling. It leaves out each atom's field on itself, taking an atom to be all the points that lie nearest to it.", "In its projected form, r²SCAN sees the spin density only along the direction that is being tested, so a tilt of the spins away from that direction has no exchange field.", "The finest k-mesh has 3,375 points. The directions' energies are summed on it by tetrahedra, which have no smearing but converge more slowly with the k-mesh. The density, the spin and orbital moments and the elements' shares have a Gaussian smearing of 0.1 eV. The PAW data and the cutoff, of 528 eV, are the defaults of the DFT code.", "The remaining notes are on the crystal's structure and ground state.", "A non-collinear magnetic order, of which none was calculated, is likely to be lower."]}, "run_times": {"this_property": ["r²SCAN single point (18 atoms, 5×5×5 k-mesh, spin-polarised): 4.3 min on 8 vCPUs (Intel Xeon).", "NumPy and SciPy, dipolar sum over the spin density: 15 s on 8 vCPUs (Intel Xeon).", "r²SCAN single point with force-theorem magnetic anisotropy, continued from the converged state, 2 runs (18 atoms, 5×5×5 k-mesh, spin-polarised): 20 min (10×10×10 k-mesh for the non-self-consistent bands) and 44 min (15×15×15 k-mesh for the non-self-consistent bands) on 8 vCPUs (Intel Xeon).", "Together these used 9.1 vCPU-hours."]}}